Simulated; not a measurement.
{"material": "amorphous SiO₂/largely crystalline HfO₂ with an oxide layer of Pm, at 3.6×10¹⁴ cations/cm²", "family": "thinner and thicker dipole layers between amorphous silica and largely crystalline hafnia", "design": {"dopant": "Pm", "codopant": null, "share": 50, "cations": 4}, "added_cations_1e14_per_cm2": {"Pm": 3.63}, "method": "Learned potentials made this structure. NEP89 quenched the two films, and PET-MAD relaxed them, and then, with every mass set to 25 u, melted the middle of the stack at 5000 K, held it at 3200 K for 4.5 ps, cooled it to 1400 K in 9 ps and then to 100 K, and relaxed it. r²SCAN in our DFT code at 500 eV (PAW, Γ point, dipole correction) then relaxed it for up to 12 steps, towards 0.12 eV/Å. Atoms tagged 0 stayed where the potentials put them, and those tagged 2 moved as one body. The undoped stacks' and crystalline oxides' values were calculated beforehand in our DFT code, with the same PAW files. A threshold shift is the vacuum step of a blank, which is the same stack with a layer of HfO₂, less this stack's. The learned potential is poor for open 4f shells, so it melted La in place of Pm, and only the DFT relaxation tells the two apart. There Pm is trivalent, with its 4f electrons held in the core, so their levels are left out of the gap. The blank's layer has as many cations as this one. What HSE06 adds to the blank is taken from a blank with eight. No cell was tested for whether bonds still join the silica to the hafnia.", "check_against_measurements": "At this dose the method failed its check. With La, Al and Y, mean shifts from the blank were 0.165 V off, where predicting no shift gives 0.166, though the three came out in the measured order. From the stack with no layer, which wasn't the check's zero, they were 0.05 V off. The measured values were interpolated or scaled from other doses, and the other elements and quantities are unchecked at this one. No measured shift was compared for Pm.", "limits": "There is no silicon channel, gate metal or fixed charge, and the layer was put at the interface by hand. The potentials have no explicit long-range electrostatics. PET-MAD's energies favour large dipoles more than r²SCAN's do, so it probably exaggerates differences between layers. The slab's free faces can set its gap. The melt's height is fixed by an assumed volume for each oxide, which the added thickness mostly repeats.", "note": "This is one small glass. Its step scatters from glass to glass by 0.6 to 1.2 V, depending on the layer, so only the mean of many is a prediction. A state's shares are as our DFT code divides it among the atoms, and another division would give other shares.", "caution": "Some of these results are doubtful; see the notes after them.", "zero_of_the_shifts": "The blank only adds HfO₂ to HfO₂, which should shift nothing, yet its vacuum step lies 0.21 ± 0.05 V from that of the stack with no layer, for an unknown cause. So the zero of these shifts is unsure by about that much, and those from the blank were mostly more negative than the measured ones.", "threshold_shift_of_all_cells_V": {"mean": -0.421, "standard_error": 0.082, "cells": 128, "mean_from_the_stack_with_no_layer": -0.207}, "r2SCAN": {"vacuum_step_hafnia_less_silica_eV": -1.746, "slab_gap_eV": 3.832, "highest_filled_state_shares": {"O": 0.95, "Si": 0.02, "Hf": 0.0, "Pm": 0.03}, "lowest_empty_state_shares": {"O": 0.42, "Si": 0.0, "Hf": 0.57, "Pm": 0.01}, "threshold_shift_V": 0.147, "largest_force_left_eV_per_angstrom": 0.111, "dopants": {"Pm": {"effective_coordination_number": 5.12, "oxygen_bond_angstrom": 2.358, "share_of_its_oxygens_on_Si": 0.39, "share_of_its_oxygens_on_Hf": 0.61}}, "Si_O_Si_bridges": 43, "oxygens_on_one_Si": 10, "O_O_bonds": 0}, "structure_from_the_learned_potentials": {"cell_angstrom": [10.5, 10.5, 28.0], "elements": "O O Si O O Si O Si Si O O O Si O O O O O O O O O O Si O O O O O Si Si O Si Si O O O O Si O O O O Si Si O Si Si Si O O Si Si O Si O O O Si O O O Si O Si O O Si O O O Si O O Hf O O O Hf O Hf O O O O O O Hf O O Hf O O O O O Hf O Hf O Hf O Hf O Hf Hf O Hf Hf Hf O Hf O O Hf O O Hf O Hf O Hf O O O O O O O O Hf Hf O Hf O O O O Hf O Hf O O O O Pm O O Pm Pm O O Pm O", "tags": "1011100100000111101111000110011001011110001000101000001011010010000110101212212112111221121111211222112222122221212121221122122111121112222112121111111111", "positions_angstrom": [[6.794, 8.118, 11.476], [4.267, 9.809, 8.738], [2.327, 4.362, 10.872], [2.937, 3.026, 11.594], [3.478, 2.368, 14.173], [1.011, 0.326, 6.691], [6.202, 9.382, 6.818], [9.646, 10.212, 11.867], [4.406, 6.244, 7.16], [1.91, 1.123, 5.59], [3.037, 5.492, 7.551], [6.726, 3.792, 5.13], [10.164, 8.204, 6.578], [0.953, 6.719, 10.205], [0.27, 7.552, 15.45], [2.798, 7.994, 9.301], [8.849, 10.266, 13.274], [7.624, 4.59, 7.548], [2.113, 10.28, 10.426], [7.589, 1.87, 11.401], [3.251, 5.734, 10.826], [2.657, 8.196, 11.887], [8.337, 10.475, 7.809], [10.288, 6.881, 9.12], [7.386, 8.302, 8.857], [1.919, 3.983, 9.338], [8.846, 9.437, 10.733], [5.408, 3.419, 7.412], [9.9, 5.67, 8.114], [2.045, 9.717, 11.923], [6.145, 2.714, 11.202], [10.489, 1.35, 7.397], [3.357, 1.663, 6.116], [2.46, 7.135, 10.615], [8.288, 2.269, 6.477], [9.555, 3.557, 11.418], [1.172, 4.834, 11.919], [1.628, 2.696, 17.551], [7.924, 8.102, 10.37], [9.252, 4.658, 5.626], [2.946, 2.609, 7.398], [0.332, 9.541, 5.965], [0.507, 9.46, 12.459], [2.288, 4.052, 7.726], [7.985, 3.82, 6.158], [8.599, 2.178, 9.112], [8.995, 2.227, 10.7], [4.647, 9.438, 7.197], [2.725, 9.598, 9.103], [0.233, 6.815, 5.944], [1.908, 10.267, 7.916], [6.268, 4.406, 8.402], [8.918, 1.454, 7.715], [4.84, 5.424, 5.794], [1.258, 4.171, 18.143], [10.433, 8.205, 8.193], [4.978, 9.179, 14.23], [6.273, 3.634, 9.823], [7.622, 9.087, 7.472], [9.011, 6.917, 10.163], [4.16, 0.255, 6.344], [5.475, 5.844, 8.368], [2.479, 2.172, 12.924], [4.175, 7.852, 6.95], [10.364, 5.351, 6.582], [8.543, 8.26, 6.419], [1.026, 4.237, 6.725], [0.044, 3.952, 12.675], [9.312, 10.175, 16.295], [4.233, 2.712, 5.2], [10.076, 1.087, 11.143], [5.255, 3.833, 5.816], [2.683, 4.349, 18.969], [6.664, 0.784, 22.809], [8.932, 2.477, 18.82], [6.667, 4.283, 22.819], [1.413, 0.782, 22.81], [1.151, 9.284, 17.792], [2.708, 9.524, 22.441], [7.322, 7.906, 18.49], [3.098, 9.259, 18.633], [9.434, 2.532, 21.05], [7.843, 4.411, 18.678], [4.627, 2.923, 17.066], [8.307, 7.858, 14.678], [9.106, 7.784, 22.862], [6.712, 6.03, 20.858], [6.227, 4.318, 17.442], [5.156, 4.301, 19.245], [6.709, 9.534, 20.852], [3.944, 6.062, 18.848], [10.364, 1.035, 19.19], [2.609, 0.459, 12.82], [7.648, 0.91, 18.487], [6.713, 2.54, 20.856], [2.412, 7.28, 18.531], [8.975, 6.096, 15.191], [1.461, 6.028, 20.858], [2.711, 2.528, 22.443], [6.665, 7.785, 22.811], [6.498, 9.768, 18.702], [1.187, 5.372, 17.106], [7.96, 9.53, 22.436], [4.181, 9.526, 21.05], [0.047, 0.782, 21.336], [7.961, 2.53, 22.44], [4.923, 0.564, 19.196], [7.961, 6.03, 22.443], [2.71, 6.025, 22.445], [0.046, 7.78, 21.337], [3.854, 7.778, 22.868], [3.584, 2.42, 18.589], [3.859, 4.276, 22.87], [4.824, 7.939, 19.283], [5.295, 7.778, 21.34], [10.131, 7.489, 19.24], [4.183, 6.028, 21.057], [10.078, 9.298, 14.739], [1.413, 7.777, 22.813], [0.05, 4.281, 21.34], [3.994, 8.955, 16.945], [0.623, 7.304, 17.483], [9.106, 0.778, 22.861], [9.432, 9.532, 21.044], [6.458, 9.958, 16.713], [3.854, 0.772, 22.863], [1.463, 2.538, 20.856], [0.918, 2.633, 13.222], [10.445, 4.097, 19.139], [4.952, 5.933, 17.16], [7.706, 0.987, 16.242], [5.3, 4.28, 21.344], [2.747, 0.673, 17.871], [0.632, 0.734, 17.27], [1.181, 10.488, 15.327], [4.186, 2.53, 21.056], [1.459, 9.529, 20.854], [9.109, 4.279, 22.864], [5.295, 0.778, 21.338], [9.223, 6.325, 17.183], [8.44, 6.403, 19.026], [1.416, 4.28, 22.818], [9.538, 2.11, 16.982], [9.434, 6.031, 21.054], [9.77, 4.778, 13.835], [3.628, 0.126, 15.348], [7.123, 2.882, 16.443], [6.621, 1.149, 14.538], [6.328, 10.163, 12.531], [5.956, 7.799, 15.786], [5.2, 1.436, 11.448], [6.073, 3.803, 12.385], [5.681, 3.263, 14.419], [7.094, 5.443, 15.674]]}, "structure_after_r2SCAN": {"cell_angstrom": [10.5, 10.5, 28.0], "elements": "O O Si O O Si O Si Si O O O Si O O O O O O O O O O Si O O O O O Si Si O Si Si O O O O Si O O O O Si Si O Si Si Si O O Si Si O Si O O O Si O O O Si O Si O O Si O O O Si O O Hf O O O Hf O Hf O O O O O O Hf O O Hf O O O O O Hf O Hf O Hf O Hf O Hf Hf O Hf Hf Hf O Hf O O Hf O O Hf O Hf O Hf O O O O O O O O Hf Hf O Hf O O O O Hf O Hf O O O O Pm O O Pm Pm O O Pm O", "tags": "1011100100000111101111000110011001011110001000101000001011010010000110101212212112111221121111211222112222122221212121221122122111121112222112121111111111", "positions_angstrom": [[6.835, 8.206, 11.466], [4.267, 9.809, 8.738], [2.313, 4.366, 10.867], [2.889, 3.008, 11.576], [3.374, 2.294, 14.14], [1.011, 0.326, 6.691], [6.202, 9.382, 6.818], [9.579, 10.238, 11.758], [4.406, 6.244, 7.16], [1.91, 1.123, 5.59], [3.037, 5.492, 7.551], [6.726, 3.792, 5.13], [10.164, 8.204, 6.578], [0.97, 6.682, 10.173], [0.05, 7.485, 15.205], [2.825, 7.981, 9.312], [8.699, 10.239, 13.114], [7.624, 4.59, 7.548], [2.085, 10.253, 10.395], [7.585, 1.922, 11.421], [3.26, 5.724, 10.848], [2.571, 8.173, 11.893], [8.337, 10.475, 7.809], [10.288, 6.881, 9.12], [7.386, 8.302, 8.857], [1.917, 3.99, 9.335], [8.896, 9.471, 10.56], [5.408, 3.419, 7.412], [9.9, 5.67, 8.114], [1.959, 9.69, 11.882], [6.125, 2.732, 11.191], [10.489, 1.35, 7.397], [3.357, 1.663, 6.116], [2.458, 7.113, 10.61], [8.288, 2.269, 6.477], [9.562, 3.621, 11.314], [1.177, 4.855, 11.931], [1.446, 2.658, 17.278], [7.947, 8.131, 10.351], [9.252, 4.658, 5.626], [2.946, 2.609, 7.398], [0.332, 9.541, 5.965], [0.408, 9.446, 12.373], [2.288, 4.052, 7.726], [7.985, 3.82, 6.158], [8.599, 2.178, 9.112], [8.974, 2.266, 10.686], [4.647, 9.438, 7.197], [2.724, 9.579, 9.087], [0.233, 6.815, 5.944], [1.908, 10.267, 7.916], [6.268, 4.406, 8.402], [8.918, 1.454, 7.715], [4.84, 5.424, 5.794], [1.072, 4.135, 17.861], [10.433, 8.205, 8.193], [4.831, 9.187, 13.984], [6.282, 3.632, 9.808], [7.622, 9.087, 7.472], [9.029, 6.933, 10.182], [4.16, 0.255, 6.344], [5.475, 5.844, 8.368], [2.382, 2.156, 12.877], [4.175, 7.852, 6.95], [10.364, 5.351, 6.582], [8.543, 8.26, 6.419], [1.026, 4.237, 6.725], [0.001, 3.977, 12.612], [9.188, 10.141, 16.104], [4.233, 2.712, 5.2], [10.06, 1.135, 11.138], [5.255, 3.833, 5.816], [2.495, 4.316, 18.687], [6.455, 0.754, 22.52], [8.728, 2.452, 18.536], [6.458, 4.253, 22.53], [1.204, 0.752, 22.521], [0.979, 9.248, 17.55], [2.499, 9.494, 22.152], [7.122, 7.845, 18.223], [2.929, 9.231, 18.335], [9.225, 2.502, 20.761], [7.649, 4.376, 18.436], [4.436, 2.956, 16.766], [8.031, 7.872, 14.567], [8.896, 7.754, 22.573], [6.503, 6.0, 20.568], [6.048, 4.325, 17.186], [4.956, 4.279, 18.961], [6.5, 9.504, 20.563], [3.751, 6.042, 18.562], [10.176, 1.006, 18.91], [2.499, 0.452, 12.761], [7.462, 0.845, 18.24], [6.504, 2.51, 20.566], [2.231, 7.252, 18.239], [8.718, 6.082, 14.98], [1.252, 5.998, 20.568], [2.502, 2.498, 22.154], [6.456, 7.755, 22.522], [6.293, 9.708, 18.42], [1.001, 5.338, 16.83], [7.751, 9.5, 22.147], [3.972, 9.496, 20.761], [-0.162, 0.752, 21.047], [7.752, 2.5, 22.151], [4.716, 0.531, 18.901], [7.752, 6.001, 22.153], [2.5, 5.996, 22.156], [-0.163, 7.751, 21.047], [3.645, 7.748, 22.578], [3.407, 2.404, 18.274], [3.65, 4.246, 22.58], [4.631, 7.916, 19.005], [5.086, 7.748, 21.05], [9.926, 7.464, 18.963], [3.974, 5.998, 20.768], [9.916, 9.243, 14.544], [1.203, 7.748, 22.523], [-0.159, 4.251, 21.051], [3.853, 8.897, 16.666], [0.436, 7.263, 17.229], [8.896, 0.748, 22.572], [9.223, 9.502, 20.755], [6.332, 9.863, 16.44], [3.644, 0.743, 22.574], [1.254, 2.508, 20.567], [0.837, 2.641, 13.174], [10.257, 4.057, 18.852], [4.784, 5.967, 16.898], [7.566, 0.925, 16.028], [5.091, 4.25, 21.055], [2.604, 0.635, 17.504], [0.465, 0.694, 17.017], [1.055, 10.387, 15.097], [3.976, 2.5, 20.767], [1.25, 9.499, 20.564], [8.9, 4.249, 22.574], [5.086, 0.748, 21.048], [9.028, 6.242, 16.937], [8.246, 6.362, 18.77], [1.207, 4.25, 22.529], [9.358, 2.081, 16.715], [9.224, 6.001, 20.764], [9.666, 4.77, 13.734], [3.42, 0.042, 15.125], [6.93, 2.805, 16.282], [6.478, 1.116, 14.336], [6.247, 10.192, 12.461], [5.749, 7.798, 15.521], [5.192, 1.431, 11.38], [5.979, 3.824, 12.35], [5.522, 3.133, 14.316], [6.846, 5.362, 15.409]]}, "notes_on_the_results": {"known_limit": "Where our DFT code holds a lanthanide's 4f shell in the core, it uses pslibrary's PAW files with an added f projector. That projector was set by agreement with VASP, so a repeat in VASP isn't wholly independent. "}, "run_times": ["melt and quench of 2 cells with the learned potential PET-MAD, 64 runs (154 atoms): 2,827 to 5,290 s each on 4 vCPUs (AMD EPYC).", "r²SCAN relaxation in our DFT code, 128 runs (154 atoms): 116 to 854 s each on 16 vCPUs (AMD EPYC, Intel Xeon).", "HSE06 single point in our DFT code, 4 runs (154 atoms): 492 to 603 s each on 16 vCPUs (AMD EPYC)."]}